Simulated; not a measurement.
{"formula": "RaSrCu3AmO7", "space_group": "Pmm2", "property": "Bader charges", "method": {"name": "r²SCAN+U (U = 3 eV on Cu), with Bader's analysis of the density", "program": "our DFT code", "known_error": "In our tests on over 100 crystals, our DFT code's and VASP's mean charges of an element differed by 0.01 e in the median, and by about 0.3 e at most, in perchlorates, where our DFT code's match a calculation with all the electrons."}, "notes": ["Sites are numbered by element in the order of the structure's list, and are given only where an element's atoms differ by 0.05 e or more.", "A Bader charge is not an oxidation state: in a salt it's usually smaller, and in an alloy it also counts how the atoms share the space.", "Our own script averages the atoms' charges, and gives any maximum of the density on a bond between two like atoms of a non-metal or metalloid to those atoms.", "Electrons between the atoms, as in an electride, count as an atom's unless the density has a maximum there.", "The values leave out spin–orbit coupling.", "The remaining notes are on the crystal's structure and ground state.", "Nearly all the compounds of Am and Ra from which the hull is built are copies of like elements' compounds, so a missing competing phase is likelier than usual.", "A partly filled 5f shell has several states in r²SCAN, and a calculation can end in one that is up to 0.1 eV per atom above the lowest, with another gap and another ranking of the magnetic orders. In our tests against measurement, r²SCAN bound trivalent americium too weakly, by about 0.8 eV for each Am atom, and tetravalent by 0.4. So it can make americium divalent where it really isn't.", "The ground state's moments on americium are the spins alone, without the orbital moments that spin–orbit coupling brings. In trivalent americium, the usual kind, the orbital moment cancels the spin, so americium may really have no moment.", "r²SCAN puts the filled 5f levels of americium too high and the empty ones too low, which can close a gap.", "r²SCAN+U can choose the wrong magnetic order, or give one to a crystal that really has none."], "caution": "The crystal's structure or ground state is in some doubt; see the notes after the results.", "values": {"mean_charges_e": {"Ra": 1.59, "Sr": 1.62, "Cu": 1.08, "Am": 2.23, "O": -1.24}, "charges_of_unlike_sites_e": {"Cu1": 0.98, "Cu2": 1.14, "Cu3": 1.11, "O1": -1.24, "O2": -1.24, "O3": -1.18, "O4": -1.23, "O5": -1.22, "O6": -1.3, "O7": -1.27}, "mean_basin_volumes_Å3": {"Ra": 24.4, "Sr": 17.0, "Cu": 10.6, "Am": 15.4, "O": 12.3}}, "structure": {"cell": {"a": 3.799, "b": 3.932, "c": 11.691}, "sites": [["Ra", "1a", 0, 0, 0], ["Sr", "1a", 0, 0, 0.3524], ["Cu", "1d", 0.5, 0.5, 0.1828], ["Cu", "1d", 0.5, 0.5, 0.5209], ["Cu", "1d", 0.5, 0.5, 0.8182], ["Am", "1a", 0, 0, 0.669], ["O", "1b", 0, 0.5, 0.5478], ["O", "1b", 0, 0.5, 0.7918], ["O", "1c", 0.5, 0, 0.1908], ["O", "1c", 0.5, 0, 0.5461], ["O", "1c", 0.5, 0, 0.7914], ["O", "1d", 0.5, 0.5, 0.0226], ["O", "1d", 0.5, 0.5, 0.341]], "relaxed_in": "r²SCAN+U (U = 3 eV on Cu)", "starting_structure": "a guess, made by putting other elements into another crystal's structure, with its cell estimated from like compounds, by learned potentials and a fit to DFT's volumes"}, "ground_state": {"method": "r²SCAN+U", "program": "our DFT code", "energy_above_hull_meV_per_atom": 88, "magnetic_order": "antiferromagnetic"}, "notes_on_the_results": {"notes": ["The remaining notes are on the crystal's structure and ground state.", "One compound that might be among its lowest competing phases, Ra₈Sr₂Cu₁₅Am₅O₃₅ (structure by analogy, space group Pmm2, with 65 atoms in its primitive cell), went uncalculated, so the energy above the hull may be too low.", "The crystal comes out as a metal with its U, which suits insulators: a U favours moments, and an order of charges or orbitals that would open a gap can be missed."]}, "run_times": {"this_property": ["Our DFT code, r²SCAN+U single point with Bader charges (26 atoms, 384 k-points, spin-polarised): 45 min on 16 vCPUs (Intel Xeon)."]}}